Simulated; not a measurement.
{"formula": "Ba2Pt6ZnGe", "space_group": "C2/m", "property": "plasma frequency and Fermi velocity", "method": {"name": "r²SCAN", "program": "The DFT code and BoltzTraP2 26.3.1", "known_error": "In our tests on 28 metals, its plasma frequencies missed the measured ones by 13% in the median and were mostly too high, most of all in the magnets Fe and FeSn, at 1.7 and 2.6 times the measured."}, "notes": ["BoltzTraP2 interpolated the bands from 694 irreducible k-points. The sums over the Fermi surface are at 300 K, without spin–orbit coupling. The plasma frequency is Drude's, unscreened. All electrons are taken to have one mean free path λ, which isn't calculated. Correlations that make electrons heavier are left out."], "structure": {"cell": {"a": 12.404, "b": 5.61, "c": 8.316, "beta": 130.87}, "sites": [["Ba", "4i", 0.2609, 0, 0.816], ["Pt", "4i", 0.248, 0, 0.3823], ["Pt", "8j", 0.0279, 0.2407, 0.2903], ["Zn", "2a", 0, 0, 0], ["Ge", "2d", 0, 0.5, 0.5]], "relaxed_in": "r²SCAN", "starting_structure": "a calculated one from the Alexandria database"}, "values": {"plasma_frequency_eV": 2.61, "rms_fermi_velocity_1e5_m_per_s": 5.13, "resistivity_times_mean_free_path_1e-16_ohm_m2": 39.0, "lowest_plasma_frequency_eV": 1.91, "highest_plasma_frequency_eV": 3.25, "resistivity_times_mean_free_path_along_best_axis_1e-16_ohm_m2": 27.9, "resistivity_times_mean_free_path_along_worst_axis_1e-16_ohm_m2": 68.3}, "ground_state": {"method": "r²SCAN", "program": "dft", "energy_above_hull_meV_per_atom": 63, "magnetic_order": "none"}, "notes_on_the_results": {"notes": ["The plasma frequency is 3.25 eV along b, 2.51 at 5° from a and 1.91 at 5° from the normal to the ab plane, with a root mean square of 2.61. On their own k-mesh, these sums have 0.22 states per eV and atom at the Fermi level.", "The resistivity times λ is 27.9 × 10⁻¹⁶ Ω m² along b, 38.0 at 4° from a and 68.3 at 4° from the normal to the ab plane, with a harmonic mean of 39.0."]}, "run_times": {"this_property": ["r²SCAN single point with band energies, 5 runs (10 atoms, 240 k-points): from 16 s (bands at 280 k-points) to 26 s (bands at 694 k-points) on 16 vCPUs (AMD EPYC), summing to 1.7 min.", "BoltzTraP2, band interpolation and Boltzmann transport, 3 runs (10 atoms): from 3 s (4 bands, 106 irreducible k-points) to 4 s (5 bands, 694 irreducible k-points) on 4 vCPUs (AMD EPYC), summing to 10 s.", "Together these used 27 vCPU-minutes."]}}